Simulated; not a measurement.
{"formula": "ScAuGe", "space_group": "P6_3mc", "property": "core-level shift in X-ray photoemission", "of": {"line": "Sc 2p", "reference": "scandium, in space group 194"}, "method": {"name": "r²SCAN without spin–orbit coupling, with a core electron lifted to the Fermi level on one atom in a supercell of 48 atoms, and the valence electrons relaxed (ΔSCF). Our own script subtracts the reference crystal's result", "program": "VASP 6.6.1", "known_error": "In our tests on 43 lines of metals it missed the measured shifts by 0.3 eV on average, and Pd's and Pt's in intermetallics were about 0.6 too high."}, "notes": ["A positive shift is a higher binding energy than the reference's. The initial-state part is from the level's depth in the ground state, and the screening part is positive where the hole is screened less well than in the reference. Satellites, vibrations and surfaces are left out.", "The level's depth is from the crystal's own cell, and the screening part from two runs of the supercell with the same settings, with the hole and without. There the hole's atom is a species of its own, and the others may have softer PAW files.", "The reference was calculated at its measured structure."], "values": {"binding_energy_from_the_fermi_level_eV": 399.5, "binding_energy_shift_eV": 1.2, "initial_state_part_eV": 1.31, "screening_part_eV": -0.11, "counted_from": "the Fermi level", "reference_counted_from": "the Fermi level"}, "structure": {"cell": {"a": 4.324, "c": 6.914}, "sites": [["Sc", "2a", 0, 0, 0], ["Au", "2b", "1/3", "2/3", 0.1949], ["Ge", "2b", "1/3", "2/3", 0.7979]], "relaxed_in": "r²SCAN", "starting_structure": "a measured one from the Crystallography Open Database"}, "ground_state": {"method": "r²SCAN", "program": "our DFT code", "energy_above_hull_meV_per_atom": 0, "magnetic_order": "none"}, "run_times": {"this_property": ["VASP, r²SCAN ground state with its core levels, 2 runs: 26 s (2 atoms, 5,200 k-points) and 87 s (6 atoms, 1,008 k-points) on 16 vCPUs (AMD EPYC).", "VASP, r²SCAN ΔSCF core-level binding energy from a ground state and a core-hole run, 2 runs (48 k-points): 11 min (36 atoms) and 13 min (48 atoms) on 16 vCPUs (Intel Xeon).", "Together these used 6.8 vCPU-hours.", "Its runs, timed or not, include those on its reference."]}}